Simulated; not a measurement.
{"formula": "VBO4", "space_group": "I-4", "property": "electronic permittivity and Born charges", "method": {"name": "HSE06 perturbation theory, with the ions held, on the structure from r²SCAN", "program": "dft", "known_error": "In our tests of HSE06 on 19 crystals without moments, the electronic permittivity was typically 2% from the measured one, and at worst 35% too low."}, "notes": ["The indices and the reflectance, at normal incidence, hold well below the gap and above the vibrations, and the polarisability is by Clausius and Mossotti's relation. A single permittivity is a mean over directions, and the single index and the reflectance follow from the mean electronic permittivity. The principal indices are listed lowest first, and the birefringence is their spread.", "Tensors have x along a and y in the plane of a and b, and a Born tensor is that of the atom at its site's listed position, with a row for each direction of the field.", "The structure's stability wasn't tested in HSE06.", "The remaining notes are on the crystal's structure and ground state.", "In our tests on thirteen oxides of pentavalent V, the gap in r²SCAN was from 13% narrower than the measured one to 30% wider, and more often wider."], "caution": "The crystal's structure or ground state is in some doubt; see the notes after the results.", "values": {"electronic_permittivity": 3.23, "refractive_index": 1.8, "principal_refractive_indices": [1.792, 1.792, 1.807], "birefringence": 0.016, "reflectance_below_the_gap": 0.081, "electronic_polarisability_Å3_per_formula_unit": 8.55, "electronic_permittivity_tensor": [[3.21, 0, 0], [0, 3.21, 0], [0, 0, 3.27]], "born_charges_e": [{"site": "V", "mean": 4.29, "tensor": [[4.28, -0.77, 0], [0.77, 4.28, 0], [0, 0, 4.31]]}, {"site": "B", "mean": 3.97, "tensor": [[3.82, 1.17, 0], [-1.17, 3.82, 0], [0, 0, 4.27]]}, {"site": "O", "mean": -2.06, "tensor": [[-0.88, -0.27, -0.2], [-0.07, -3.16, -1.76], [-0.2, -1.66, -2.14]]}]}, "structure": {"cell": {"a": 4.823, "c": 7.226}, "sites": [["V", "2a", 0, 0, 0], ["B", "2c", 0, 0.5, 0.25], ["O", "8g", 0.0997, 0.2727, 0.1342]], "relaxed_in": "r²SCAN", "starting_structure": "a calculated one from the Materials Project"}, "ground_state": {"method": "r²SCAN", "program": "dft", "energy_above_hull_meV_per_atom": 17, "magnetic_order": "none"}, "notes_on_the_results": {"notes": ["The remaining notes are on the crystal's structure and ground state.", "Learned potentials relaxed some other structures of this formula and put them higher, and DFT didn't calculate them, so one may still be lower."]}, "run_times": {"this_property": ["HSE06 single point (6 atoms, 3×3×3 k-mesh): 5 s on 16 vCPUs (AMD EPYC).", "HSE06 DFPT permittivity and Born charges with their ground state (6 atoms, 3×3×3 k-mesh, further k-points of its own for the field's response): 12 s on 16 vCPUs (Intel Xeon).", "Together these used 4.5 vCPU-minutes."]}}